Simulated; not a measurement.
{"formula": "CaCu2P2", "space_group": "P4/nmm", "property": "electric field gradients and quadrupole couplings", "method": {"name": "r²SCAN", "program": "dft", "known_error": "In our tests on 74 crystals, 83 quadrupole couplings of various elements lay typically 10% from the measured ones, and within 25% four times in five, though small ones can be far off."}, "notes": ["The gradients are for atoms at rest. Vzz is the tensor's principal value of largest size. A coupling is the size of eQVzz/h, for the isotope's tabulated quadrupole moment Q (Stone, IAEA, INDC(NDS)-0833, 2021). A site's number counts its element's sites in the structure's order."], "caution": "Some of these results are doubtful; see the notes after them.", "structure": {"origin_choice": 2, "cell": {"a": 4.012, "c": 9.761}, "sites": [["Ca", "2c", 0.25, 0.25, 0.246], ["Cu", "2a", 0.75, 0.25, 0], ["Cu", "2c", 0.25, 0.25, 0.6289], ["P", "2b", 0.75, 0.25, 0.5], ["P", "2c", 0.25, 0.25, 0.8644]], "relaxed_in": "r²SCAN", "starting_structure": "a calculated one from the Alexandria database"}, "values": {"sites": {"Ca": {"Vzz_1e21_V_per_m2": 0.92, "asymmetry": 0.0, "isotope": "43Ca", "quadrupole_coupling_size_MHz": 0.905, "highest_NQR_line_MHz": 0.194}, "Cu1": {"Vzz_1e21_V_per_m2": 0.55, "asymmetry": 0.0, "Vzz_axis": "along c", "isotope": "63Cu", "quadrupole_coupling_size_MHz": 2.95, "highest_NQR_line_MHz": 1.48}, "Cu2": {"Vzz_1e21_V_per_m2": -3.89, "asymmetry": 0.0, "Vzz_axis": "along c (towards a neighbouring P)", "isotope": "63Cu", "quadrupole_coupling_size_MHz": 20.7, "highest_NQR_line_MHz": 10.3}, "P1": {"Vzz_1e21_V_per_m2": -8.12, "asymmetry": 0.0}, "P2": {"Vzz_1e21_V_per_m2": -0.32, "asymmetry": 0.0}}}, "ground_state": {"method": "r²SCAN", "program": "dft", "energy_above_hull_meV_per_atom": 44, "magnetic_order": "none"}, "notes_on_the_results": {"notes": ["By Löwdin's projections, Cu1's d orbitals hold 9.73 electrons, and dxy + dx²−y² − (dxz + dyz)/2 − dz² is +0.03, with z along the axis of Vzz; Cu2's d orbitals hold 9.66 electrons, and dxy + dx²−y² − (dxz + dyz)/2 − dz² is −0.01, with z along the axis of Vzz. These counts move charge from anions to cations, so they compare only between sites with like neighbours, and to about 0.03 electron. A positive imbalance makes Vzz more positive, but uneven p orbitals, which aren't counted, often outweigh it.", "At Ca, P1 and P2, a coarser mesh of k-points may change the gradient by up to a quarter, or by 0.04 × 10²¹ V/m² where it is small.", "The remaining notes are on the crystal's structure and ground state.", "Another structure of this formula, one from the Materials Project in space group I4/mmm, lies 24 meV per atom below the crystal."]}, "run_times": {"this_property": ["r²SCAN single point with electric field gradients (10 atoms, 2,400 k-points): 11 s on 16 vCPUs (AMD EPYC).", "r²SCAN single point with electric field gradients (10 atoms, 1,210 k-points): 36 s on 4 vCPUs (Intel Xeon).", "r²SCAN single point (10 atoms, 576 k-points): 16 s on 4 vCPUs (AMD EPYC).", "Together these used 6.4 vCPU-minutes."]}}